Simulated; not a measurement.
{"material": "amorphous SiO₂/largely crystalline HfO₂ with an oxide layer of 50% Al and 50% Tm", "family": "dipole layers between amorphous silica and largely crystalline hafnia", "design": {"dopant": "Tm", "codopant": "Al", "share": 50}, "added_cations_1e14_per_cm2": {"Al": 3.63, "Tm": 3.63}, "method": "Learned potentials made this structure. NEP89 quenched the two films, and PET-MAD relaxed them, and then, with every mass set to 25 u, melted the middle of the stack at 5000 K, held it at 3200 K for 4.5 ps, cooled it to 1400 K in 9 ps and then to 100 K, and relaxed it. r²SCAN in our DFT code at 500 eV (PAW, Γ point, dipole correction) then relaxed it for up to 12 steps, towards 0.12 eV/Å. Atoms tagged 0 stayed where the potentials put them, and those tagged 2 moved as one body. The undoped stacks' and crystalline oxides' values were calculated beforehand in our DFT code, with the same PAW files. A threshold shift is the vacuum step of a blank, which is the same stack with a layer of HfO₂, less this stack's. The learned potential is poor for open 4f shells, so it melted Lu in place of Tm, and only the DFT relaxation tells the two apart. There Tm is trivalent, with its 4f electrons held in the core, so their levels are left out of the gap.", "check_against_measurements": "This method missed its check: for six elements, differences between mean shifts were 0.32 V off, where 0.25 was allowed and predicting no change gives 0.44. That supports a large change's direction, and not its size. The other quantities are unchecked. Measured with Al alone, in other stacks: +40 mV for each 10¹⁴/cm² (Suarez-Segovia et al., IEEE Electron Device Letters), and +0.12 V for 0.56 nm of its oxide (Zheng et al., IEEE Transactions on Electron Devices, 2022). No measured shift was compared for Tm.", "limits": "There is no silicon channel, gate metal or fixed charge, and the layer was put at the interface by hand. The potentials have no explicit long-range electrostatics. PET-MAD's energies favour large dipoles more than r²SCAN's do, so it probably exaggerates differences between layers. The slab's free faces can set its gap. The melt's height is fixed by an assumed volume for each oxide, which the added thickness mostly repeats.", "note": "This is one small glass. Its step scatters from glass to glass by 0.6 to 1.2 V, depending on the layer, so only the mean of many is a prediction. A state's shares are as our DFT code divides it among the atoms, and another division would give other shares.", "caution": "Some of these results are doubtful; see the notes after them.", "zero_of_the_shifts": "The blank only adds HfO₂ to HfO₂, which should shift nothing, yet its vacuum step lies 0.26 ± 0.05 V from that of the stack with no layer, for an unknown cause. So the zero of these shifts is unsure by about that much, and those from the blank were mostly more negative than the measured ones. This layer's mean shift is negative from the blank and positive from the stack with no layer, so the calculation doesn't show which way it moves a threshold.", "threshold_shift_of_all_cells_V": {"mean": -0.088, "standard_error": 0.086, "cells": 127, "mean_from_the_stack_with_no_layer": 0.173}, "r2SCAN": {"vacuum_step_hafnia_less_silica_eV": -0.254, "slab_gap_eV": 4.206, "highest_filled_state_shares": {"O": 0.95, "Si": 0.0, "Hf": 0.05, "Tm": 0.0, "Al": 0.0}, "lowest_empty_state_shares": {"O": 0.61, "Si": 0.35, "Hf": 0.02, "Tm": 0.01, "Al": 0.01}, "threshold_shift_V": -1.012, "largest_force_left_eV_per_angstrom": 0.06, "dopants": {"Al": {"effective_coordination_number": 4.45, "oxygen_bond_angstrom": 1.823, "share_of_its_oxygens_on_Si": 0.21, "share_of_its_oxygens_on_Hf": 0.93}, "Tm": {"effective_coordination_number": 5.15, "oxygen_bond_angstrom": 2.247, "share_of_its_oxygens_on_Si": 0.38, "share_of_its_oxygens_on_Hf": 0.76}}, "Si_O_Si_bridges": 41, "oxygens_on_one_Si": 14, "O_O_bonds": 0}, "structure_from_the_learned_potentials": {"cell_angstrom": [10.5, 10.5, 29.0], "elements": "O O Si O O O O O O Si Si O Si Si Si O O O Si O O O Si O O O Si Si O O Si O O O Si O Si O O Si O O O O O Si O Si O Si Si O O Si Si Si O O O O O Si O O O O Si Si O O O O Hf O O Hf Hf O O Hf O O O Hf O O O O O O O O O Hf O O O Hf Hf O O Hf O Hf O O Hf O Hf O Hf O O O Hf O Hf Hf O O O O O Hf Hf O Hf Hf Hf Hf O O O O O O Hf O O O O Hf O O O Tm O O Al O O O Al Tm O Al Tm O O O Al O Tm O", "tags": "01111011100000101111101111100001011011100010001001100011011011101101010121122121111122211211222211222111122221212111122222112112111111221122222211111111111111111111", "positions_angstrom": [[4.499, 5.243, 8.196], [1.575, 2.038, 9.951], [9.901, 3.697, 11.514], [6.967, 9.89, 14.038], [2.727, 8.214, 11.966], [5.368, 9.921, 8.026], [9.356, 8.798, 16.151], [10.054, 0.248, 10.117], [7.614, 7.466, 13.518], [0.792, 3.009, 8.847], [7.914, 2.068, 6.572], [8.447, 5.785, 8.706], [2.76, 0.124, 5.832], [0.438, 2.083, 6.062], [7.908, 7.025, 9.597], [2.792, 8.955, 5.419], [6.003, 5.609, 12.518], [6.323, 7.204, 9.173], [6.126, 7.245, 13.048], [8.662, 8.481, 9.343], [1.452, 0.055, 11.866], [0.823, 3.657, 5.677], [4.023, 8.134, 10.998], [5.825, 1.173, 10.061], [8.515, 9.408, 11.842], [8.316, 4.046, 11.784], [9.065, 1.849, 16.767], [3.788, 9.513, 8.22], [1.086, 4.467, 8.128], [6.609, 2.054, 5.567], [2.963, 7.455, 6.249], [4.086, 6.629, 10.358], [4.731, 3.863, 5.942], [0.268, 4.752, 12.48], [5.251, 5.989, 9.435], [4.02, 1.155, 5.414], [6.769, 4.498, 11.526], [1.572, 4.406, 15.553], [5.382, 8.202, 11.934], [8.201, 5.135, 7.249], [9.337, 1.757, 5.819], [6.716, 5.608, 6.68], [10.403, 2.207, 11.972], [8.079, 3.522, 7.276], [2.84, 0.066, 7.451], [6.01, 0.874, 8.442], [8.209, 6.589, 11.103], [5.057, 2.26, 6.1], [9.622, 5.495, 6.478], [0.645, 1.15, 10.972], [5.787, 1.628, 11.657], [3.342, 8.028, 7.726], [1.396, 0.926, 5.372], [5.08, 5.308, 6.667], [1.312, 8.94, 12.122], [8.046, 0.007, 13.015], [7.493, 1.018, 7.763], [0.585, 8.626, 13.528], [5.826, 3.238, 11.928], [1.676, 6.366, 6.266], [6.222, 4.833, 10.049], [3.563, 2.052, 13.745], [10.116, 3.604, 9.887], [4.261, 6.503, 5.869], [3.748, 9.293, 9.868], [5.185, 6.988, 14.346], [0.707, 5.04, 6.616], [9.43, 9.297, 10.508], [0.707, 1.94, 7.644], [2.39, 1.175, 14.423], [5.08, 1.998, 7.713], [7.215, 1.135, 12.209], [8.978, 4.657, 22.089], [6.471, 4.635, 15.095], [4.602, 2.815, 14.811], [3.727, 2.071, 23.195], [7.227, 2.072, 23.197], [5.376, 6.766, 18.144], [5.476, 6.02, 23.57], [9.182, 8.472, 18.39], [3.565, 9.953, 17.907], [3.597, 7.931, 19.464], [1.488, 7.672, 16.139], [0.304, 0.642, 19.456], [0.223, 8.794, 21.813], [8.979, 3.215, 23.619], [3.726, 8.793, 21.81], [0.177, 1.582, 16.357], [5.52, 10.165, 19.938], [3.73, 6.072, 21.611], [0.415, 4.121, 18.003], [2.956, 3.5, 13.138], [7.221, 8.792, 21.812], [8.971, 9.906, 22.096], [7.224, 6.073, 21.611], [8.972, 0.772, 23.569], [8.771, 3.315, 16.194], [0.248, 5.606, 19.26], [5.474, 9.91, 22.099], [7.231, 3.543, 21.803], [1.976, 3.213, 23.613], [1.596, 2.979, 17.079], [7.772, 7.532, 19.341], [7.356, 9.318, 15.87], [7.066, 4.672, 17.686], [0.227, 6.074, 21.61], [5.479, 4.66, 22.088], [5.475, 0.775, 23.576], [0.223, 7.316, 23.199], [9.02, 10.005, 19.944], [3.725, 7.318, 23.199], [2.039, 4.947, 20.02], [8.971, 8.461, 23.624], [5.388, 4.863, 19.978], [4.623, 4.871, 14.115], [0.398, 7.664, 19.258], [7.156, 5.701, 19.382], [0.225, 2.07, 23.193], [1.974, 6.018, 23.566], [3.729, 3.542, 21.801], [1.975, 0.771, 23.566], [0.223, 0.823, 21.61], [5.404, 8.732, 16.38], [7.255, 0.721, 19.352], [7.221, 7.317, 23.2], [9.682, 6.143, 14.782], [8.158, 5.214, 16.018], [1.974, 9.905, 22.094], [5.202, 8.823, 18.406], [1.998, 8.543, 18.296], [0.384, 9.827, 17.929], [9.004, 1.645, 18.443], [1.904, 9.994, 19.981], [7.237, 9.66, 18.015], [3.732, 0.823, 21.612], [1.974, 8.46, 23.622], [3.725, 5.956, 19.431], [8.964, 4.917, 19.948], [7.222, 0.823, 21.613], [0.227, 3.543, 21.799], [5.472, 8.464, 23.628], [1.978, 4.657, 22.088], [8.975, 6.02, 23.568], [5.477, 3.217, 23.614], [5.913, 1.879, 18.492], [5.516, 3.32, 16.848], [4.447, 1.263, 12.553], [7.299, 7.114, 16.213], [10.279, 7.276, 15.973], [9.401, 0.446, 13.744], [2.76, 5.906, 14.073], [3.568, 2.949, 17.596], [5.527, 6.901, 16.205], [3.73, 1.208, 19.197], [1.673, 1.91, 18.894], [1.634, 4.578, 13.723], [9.468, 7.014, 12.781], [4.262, 5.508, 16.101], [2.427, 6.293, 17.855], [8.03, 0.773, 16.173], [2.465, 6.041, 15.994], [0.2, 8.339, 11.034], [0.567, 0.025, 14.827], [9.612, 6.479, 17.463]]}, "structure_after_r2SCAN": {"cell_angstrom": [10.5, 10.5, 29.0], "elements": "O O Si O O O O O O Si Si O Si Si Si O O O Si O O O Si O O O Si Si O O Si O O O Si O Si O O Si O O O O O Si O Si O Si Si O O Si Si Si O O O O O Si O O O O Si Si O O O O Hf O O Hf Hf O O Hf O O O Hf O O O O O O O O O Hf O O O Hf Hf O O Hf O Hf O O Hf O Hf O Hf O O O Hf O Hf Hf O O O O O Hf Hf O Hf Hf Hf Hf O O O O O O Hf O O O O Hf O O O Tm O O Al O O O Al Tm O Al Tm O O O Al O Tm O", "tags": "01111011100000101111101111100001011011100010001001100011011011101101010121122121111122211211222211222111122221212111122222112112111111221122222211111111111111111111", "positions_angstrom": [[4.499, 5.243, 8.196], [1.562, 2.056, 9.958], [9.808, 3.582, 11.393], [6.806, 9.891, 13.866], [2.646, 8.139, 11.886], [5.368, 9.921, 8.026], [9.256, 8.348, 15.79], [10.032, 0.224, 9.973], [7.477, 7.513, 13.529], [0.792, 3.009, 8.847], [7.914, 2.068, 6.572], [8.447, 5.785, 8.706], [2.76, 0.124, 5.832], [0.438, 2.083, 6.062], [7.868, 7.039, 9.545], [2.792, 8.955, 5.419], [6.021, 5.552, 12.346], [6.277, 7.169, 9.158], [6.033, 7.137, 12.953], [8.597, 8.481, 9.223], [1.422, -0.016, 11.73], [0.823, 3.657, 5.677], [3.965, 8.085, 10.963], [5.82, 1.158, 10.046], [8.407, 9.422, 11.681], [8.232, 3.94, 11.661], [8.922, 1.5, 16.564], [3.788, 9.513, 8.22], [1.086, 4.467, 8.128], [6.609, 2.054, 5.567], [2.963, 7.455, 6.249], [4.049, 6.567, 10.347], [4.731, 3.863, 5.942], [0.227, 4.62, 12.27], [5.232, 5.947, 9.439], [4.02, 1.155, 5.414], [6.701, 4.372, 11.429], [1.438, 4.135, 15.285], [5.314, 8.154, 11.892], [8.201, 5.135, 7.249], [9.337, 1.757, 5.819], [6.716, 5.608, 6.68], [10.263, 2.09, 11.872], [8.079, 3.522, 7.276], [2.84, 0.066, 7.451], [6.01, 0.874, 8.442], [8.136, 6.626, 11.057], [5.057, 2.26, 6.1], [9.622, 5.495, 6.478], [0.597, 1.096, 10.89], [5.731, 1.542, 11.653], [3.342, 8.028, 7.726], [1.396, 0.926, 5.372], [5.08, 5.308, 6.667], [1.239, 8.885, 12.0], [7.982, -0.028, 12.928], [7.493, 1.018, 7.763], [0.499, 8.469, 13.368], [5.675, 3.187, 11.929], [1.676, 6.366, 6.266], [6.184, 4.723, 9.955], [3.4, 1.728, 13.636], [10.014, 3.513, 9.771], [4.261, 6.503, 5.869], [3.732, 9.268, 9.854], [5.062, 6.703, 14.165], [0.707, 5.04, 6.616], [9.373, 9.298, 10.387], [0.707, 1.94, 7.644], [2.307, 0.826, 14.399], [5.08, 1.998, 7.713], [7.217, 1.196, 12.177], [8.767, 4.221, 21.734], [6.394, 4.352, 14.76], [4.449, 2.555, 14.633], [3.516, 1.634, 22.84], [7.016, 1.635, 22.842], [5.294, 6.416, 17.911], [5.265, 5.583, 23.215], [8.995, 8.091, 18.048], [3.374, 9.601, 17.576], [3.418, 7.523, 19.111], [1.374, 7.323, 15.822], [0.145, 0.269, 19.099], [0.012, 8.358, 21.458], [8.768, 2.779, 23.264], [3.515, 8.357, 21.455], [0.042, 1.372, 16.191], [5.323, 9.774, 19.605], [3.52, 5.635, 21.256], [0.186, 3.756, 17.709], [2.754, 3.09, 12.922], [7.01, 8.356, 21.457], [8.76, 9.47, 21.741], [7.014, 5.637, 21.256], [8.761, 0.335, 23.214], [8.45, 2.861, 15.884], [0.003, 5.238, 18.974], [5.263, 9.473, 21.744], [7.02, 3.107, 21.448], [1.765, 2.776, 23.258], [1.481, 2.716, 16.842], [7.795, 7.065, 19.104], [7.235, 8.895, 15.511], [6.927, 4.305, 17.389], [0.016, 5.638, 21.255], [5.268, 4.223, 21.733], [5.264, 0.338, 23.221], [0.012, 6.88, 22.844], [8.87, 9.6, 19.57], [3.514, 6.881, 22.844], [1.824, 4.575, 19.67], [8.76, 8.025, 23.269], [5.183, 4.416, 19.621], [4.598, 4.559, 13.824], [0.243, 7.303, 18.882], [6.959, 5.317, 19.084], [0.014, 1.634, 22.838], [1.763, 5.581, 23.211], [3.518, 3.105, 21.446], [1.764, 0.334, 23.211], [0.012, 0.386, 21.255], [5.276, 8.358, 16.076], [7.094, 0.29, 19.012], [7.01, 6.881, 22.845], [9.526, 5.794, 14.485], [8.058, 4.827, 15.754], [1.763, 9.468, 21.739], [4.996, 8.469, 18.073], [1.842, 8.152, 17.957], [0.271, 9.506, 17.473], [8.833, 1.338, 18.237], [1.694, 9.582, 19.628], [7.058, 9.179, 17.726], [3.521, 0.386, 21.257], [1.763, 8.024, 23.267], [3.536, 5.528, 19.091], [8.748, 4.458, 19.618], [7.011, 0.387, 21.258], [0.016, 3.106, 21.444], [5.261, 8.028, 23.273], [1.767, 4.22, 21.733], [8.764, 5.583, 23.213], [5.266, 2.781, 23.259], [5.749, 1.426, 18.127], [5.358, 2.993, 16.615], [4.402, 1.038, 12.458], [7.193, 6.711, 16.025], [10.192, 6.834, 15.716], [9.366, 0.213, 13.682], [2.728, 5.567, 13.792], [3.433, 2.737, 17.457], [5.433, 6.518, 15.989], [3.572, 0.847, 18.913], [1.527, 1.539, 18.594], [1.553, 4.281, 13.47], [9.373, 7.003, 12.696], [4.195, 5.137, 15.843], [2.306, 5.905, 17.497], [8.098, 0.227, 16.052], [2.408, 5.703, 15.68], [0.129, 8.322, 10.89], [0.364, -0.431, 14.984], [9.493, 6.042, 17.148]]}, "notes_on_the_results": {"known_limit": "Where our DFT code holds a lanthanide's 4f shell in the core, it uses pslibrary's PAW files with an added f projector. That projector was set by agreement with VASP, so a repeat in VASP isn't wholly independent. "}, "run_times": ["melt and quench of 2 cells with the learned potential PET-MAD, 64 runs (164 atoms): 3,037 to 5,929 s each on 4 vCPUs (AMD EPYC, Intel Xeon).", "r²SCAN relaxation in our DFT code, 127 runs (164 atoms): 94 to 840 s each on 16 vCPUs (AMD EPYC, Intel Xeon).", "HSE06 single point in our DFT code, 4 runs (164 atoms): 530 to 1,198 s each on 16 vCPUs (AMD EPYC, Intel Xeon)."]}